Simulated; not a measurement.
{"material": "amorphous Ga₂₉Sn₂₈In₂₂Zn₂₁ oxide", "nominal_atomic_percent": {"Ga": 11.44, "In": 8.68, "O": 60.55, "Sn": 11.05, "Zn": 8.28}, "how_its_cells_were_made": "The learned potential PET-MAD-S 1.6 cooled 6 melts of about 99 atoms (starting temperature 3300 to 4000 K) at 75 to 220 K/ps, with its pressure corrected to DFT's, to 45% of their starting temperature, and then to 300 K in a few ps. VASP, in r²SCAN+rVV10 without spin, then relaxed each glass's atoms and volume at 0 K. Springs kept the hot anions from pairing. So fast a quench leaves more disorder than a real glass has, and the composition may really crystallise or unmix.", "cell": "Number 1 of 6. One cell's values scatter about the glass's.", "atoms_in_the_cell": {"Ga": 11, "In": 9, "O": 60, "Sn": 11, "Zn": 8}, "structure": {"method": "A learned potential's quench, last relaxed in r²SCAN+rVV10 by our DFT code.", "cubic_cell_side_angstrom": 10.662, "positions_angstrom": {"Ga": [[4.92, 5.65, 1.15], [9.38, 1.78, 2.19], [10.06, 8.37, 10.28], [4.08, 5.35, 4.22], [8.04, 1.85, 6.07], [0.1, 3.12, 10.29], [7.29, 4.53, 2.59], [2.74, 3.41, 6.22], [9.86, 9.48, 2.45], [10.6, 2.7, 7.25], [6.99, 4.26, 8.22]], "In": [[1.59, 0.68, 0.24], [3.57, 8.53, 9.84], [4.76, 6.08, 7.6], [1.71, 5.83, 0.42], [6.98, 7.98, 0.62], [9.08, 5.58, 10.49], [3.31, 3.61, 9.49], [1.04, 6.67, 4.38], [6.45, 7.42, 4.22]], "O": [[7.05, 9.55, 5.05], [9.73, 2.47, 8.82], [9.33, 3.1, 5.96], [10.32, 1.58, 0.62], [10.13, 10.08, 9.45], [4.77, 7.01, 5.42], [6.71, 3.0, 6.85], [3.85, 7.92, 7.87], [7.91, 0.52, 7.31], [7.23, 4.75, 4.37], [2.69, 5.62, 9.0], [5.19, 6.15, 2.93], [0.76, 7.79, 8.89], [1.86, 9.72, 6.23], [3.4, 10.28, 0.76], [7.22, 1.11, 10.35], [2.35, 5.21, 3.54], [2.69, 7.96, 3.92], [7.95, 6.04, 1.66], [1.7, 2.4, 9.73], [10.2, 10.22, 4.23], [10.23, 7.85, 3.43], [5.56, 9.18, 10.34], [4.05, 4.68, 6.02], [4.46, 2.17, 10.62], [5.5, 0.99, 2.08], [6.87, 5.82, 7.35], [4.51, 3.48, 3.78], [5.2, 0.43, 8.45], [5.6, 6.61, 10.49], [5.15, 4.17, 8.65], [2.34, 2.28, 1.98], [7.85, 4.15, 9.76], [10.6, 6.88, 0.75], [8.58, 7.34, 9.48], [6.34, 8.8, 2.6], [9.67, 8.76, 6.92], [1.22, 4.05, 7.08], [2.56, 0.01, 3.62], [1.83, 6.85, 6.27], [8.46, 0.23, 2.46], [6.69, 8.36, 7.75], [10.39, 5.06, 3.89], [2.87, 7.59, 0.94], [8.21, 7.11, 5.28], [8.38, 3.24, 1.86], [0.47, 4.24, 1.29], [4.48, 10.07, 6.07], [6.93, 1.61, 4.6], [1.97, 2.56, 4.83], [3.39, 2.25, 7.47], [0.18, 4.91, 9.55], [3.43, 4.6, 0.85], [0.79, 9.69, 1.45], [8.85, 8.8, 1.0], [2.24, 10.17, 8.99], [9.73, 5.84, 7.09], [10.6, 2.04, 3.51], [0.41, 0.97, 6.73], [5.89, 3.97, 1.46]], "Sn": [[2.57, 9.17, 2.3], [0.94, 5.95, 7.9], [3.31, 8.37, 5.89], [1.17, 3.57, 3.1], [4.26, 2.7, 1.96], [6.29, 10.04, 6.96], [0.57, 9.66, 7.82], [5.37, 0.41, 10.64], [8.32, 7.28, 7.41], [1.08, 0.68, 4.76], [6.72, 0.0, 3.37]], "Zn": [[5.99, 3.36, 4.99], [8.98, 5.0, 5.34], [5.27, 2.25, 7.86], [8.77, 0.8, 9.24], [9.19, 8.85, 5.07], [7.16, 2.87, 0.34], [3.29, 0.3, 7.52], [9.69, 6.3, 2.47]]}}, "density": {"method": "The volume that VASP's r²SCAN+rVV10 gave after the learned potential's quench.", "known_error": "It was 4% from the measured density (root mean square) in 45 oxide glasses and dense films.", "g_per_cm3": 6.29}, "thermal_conductivity": {"method": "Calculated by the harmonic theory of Allen and Feldman, in r²SCAN+rVV10 without spin, by our plane-wave PAW DFT code. That relaxed the cell's atoms again at its volume, to 0.003 eV/Å, and found its force constants by perturbation theory, at 500 eV and Γ. They were interpolated to 4×4×4 wavevectors, with the long-ranged forces of the Born charges. A mode's diffusivity sums its couplings to the others by the heat flux, and we gave that sum's delta function a Gaussian's standard deviation of 1 meV, which is four spacings of the lower half of the modes. The modes have Bose–Einstein statistics, and the structure is frozen at every temperature. Anharmonicity, the long free paths of sound waves, any electrons' heat and a film's interfaces are left out.", "known_error": "It usually reads low, and it failed its check on films. For about 55 bulk oxide glasses at room temperature, it gave a median 0.8 of the measured value, and 0.65 to 1.1 for eight in ten. About a quarter of those were measured as diffusivities, which we multiplied by our own heat capacities. For 19 oxide and nitride films the median was 0.8 too, but that range was 0.5 to 1.6, and it predicted the changes between one laboratory's films no better than assuming none. In–Zn and In–Ga–Zn oxides read 0.45 to 0.75, and no oxide of Hf or Zr could be checked. Other temperatures are nearly unchecked, and the cold values can be much lower still, as Si₃N₄'s was at 100 K.", "cautions": ["Some of these results are doubtful; see the notes after them."], "at_300_k_w_per_m_k": 0.82, "along_x_y_and_z_at_300_k_w_per_m_k": [0.763, 0.879, 0.818], "by_temperature_w_per_m_k": {"100 K": 0.462, "150 K": 0.608, "200 K": 0.706, "250 K": 0.773, "300 K": 0.82, "400 K": 0.877, "500 K": 0.908, "600 K": 0.927}, "notes_on_the_results": {"cautions": ["In this cell, some interpolated modes away from Γ are imaginary, and are left out."]}}, "dielectric_response": {"method": "Perturbation theory in r²SCAN+rVV10 by our DFT code, on a shifted 2×2×2 mesh, with the ions' part from the harmonic modes at Γ. One soft mode can dominate that part in a cell.", "known_error": "These weren't themselves checked against measurements. In 356 oxide cells both constants were a median 2% above those of a method in VASP, whose static constant erred by about 25% against measured oxides. That one was 1.6 to 1.8 times too high for five of nine films with much La or Zr, and only 0.4 to 0.6 of the four highest measured constants, those of Nb₂O₅, SrTa₂O₆, LaLuO₃ and a bismuth borate.", "electronic_dielectric_constant": 4.24, "static_dielectric_constant": 20.1, "mean_born_charges_e": {"Ga": 2.95, "In": 3.33, "O": -2.07, "Sn": 4.06, "Zn": 2.16}}, "notes_on_the_results": {"remarks": ["1 of the 6 melts showed Bragg peaks at first, and ended amorphous only when cooled again, faster."]}, "run_times": ["r²SCAN+rVV10 relaxation, perturbation theory with a field and Allen–Feldman sums in our DFT code (99 atoms): 624 s on 16 vCPUs (AMD EPYC)."]}